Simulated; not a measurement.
{"material": "amorphous Sb₂₁Si₁₅Te₆₄", "nominal_atomic_percent": {"Sb": 21.0, "Si": 15.0, "Te": 64.0}, "how_its_cells_were_made": "A learned potential (a NEP) cooled 6 melts of about 100 atoms (starting temperature 1200 K) at 0.7 K/ps, under 0.3 GPa, and another, PET-MAD, annealed them. VASP, in r²SCAN+rVV10 without spin, then relaxed each glass's atoms and volume at 0 K. The melts were cooled under a load, which was chosen to bring six trial glasses near their measured densities. So fast a quench leaves more disorder than a real glass has, and the composition may really crystallise or unmix.", "cell": "Number 5 of 6. One cell's values scatter about the glass's.", "atoms_in_the_cell": {"Sb": 20, "Si": 15, "Te": 62}, "structure": {"method": "A learned potential's quench, last relaxed in r²SCAN+rVV10 by our DFT code.", "cubic_cell_side_angstrom": 15.143, "positions_angstrom": {"Sb": [[5.31, 3.28, 7.9], [14.0, 8.05, 11.65], [2.75, 10.63, 14.66], [14.79, 2.97, 8.78], [7.67, 6.91, 9.78], [11.58, 3.54, 2.55], [5.48, 5.58, 14.8], [7.04, 8.35, 5.84], [4.96, 9.71, 10.63], [3.91, 1.48, 0.75], [2.36, 4.75, 4.45], [0.0, 9.06, 3.37], [2.68, 3.78, 12.12], [1.3, 11.47, 5.69], [11.3, 6.56, 0.76], [11.15, 1.37, 0.61], [9.7, 11.09, 11.69], [7.41, 0.47, 3.83], [3.69, 10.32, 2.3], [13.07, 1.88, 12.05]], "Si": [[3.38, 13.66, 13.1], [2.27, 6.4, 12.37], [13.15, 13.06, 6.09], [13.32, 0.56, 3.58], [11.0, 9.98, 14.99], [7.09, 2.55, 11.19], [7.52, 5.89, 2.59], [8.87, 3.46, 9.97], [6.2, 12.47, 5.2], [12.87, 9.76, 7.67], [11.08, 0.31, 4.42], [14.14, 6.38, 6.17], [4.58, 11.74, 6.75], [1.22, 0.38, 10.73], [9.71, 0.11, 11.61]], "Te": [[1.56, 12.04, 2.94], [5.6, 4.53, 11.64], [4.34, 0.84, 13.16], [4.78, 5.59, 5.59], [6.64, 2.07, 1.13], [8.29, 13.35, 10.73], [10.42, 1.48, 9.59], [7.62, 10.62, 4.21], [8.88, 8.78, 7.95], [15.03, 10.71, 11.99], [1.35, 7.42, 10.14], [8.96, 6.65, 4.5], [4.76, 7.55, 8.88], [11.77, 14.51, 12.82], [13.74, 12.04, 8.35], [2.37, 7.79, 2.44], [14.23, 0.19, 9.41], [14.92, 14.68, 5.27], [2.96, 4.14, 0.17], [11.08, 14.31, 6.68], [2.69, 1.98, 4.42], [9.24, 11.67, 14.4], [11.06, 7.97, 13.43], [10.0, 5.41, 11.01], [4.16, 7.73, 13.42], [5.0, 1.18, 5.97], [8.93, 4.9, 0.71], [5.97, 0.96, 9.63], [13.19, 11.24, 14.9], [12.74, 11.42, 4.22], [7.99, 4.3, 7.71], [6.12, 7.7, 1.54], [14.2, 2.89, 3.37], [11.1, 9.85, 5.88], [2.42, 2.19, 9.34], [12.59, 2.95, 6.9], [5.1, 11.93, 13.61], [5.94, 4.0, 3.31], [8.31, 1.54, 13.16], [6.03, 11.61, 8.78], [1.52, 13.24, 14.72], [5.42, 13.69, 3.12], [12.26, 5.57, 7.67], [10.48, 8.93, 2.06], [10.02, 2.6, 4.79], [13.26, 14.75, 1.27], [2.8, 13.51, 6.9], [14.7, 4.61, 11.29], [1.11, 5.17, 6.97], [0.24, 6.16, 13.84], [0.54, 1.14, 13.05], [2.76, 13.51, 10.64], [7.67, 9.02, 11.88], [11.9, 8.55, 9.62], [7.45, 14.25, 6.51], [9.7, 14.23, 2.71], [3.43, 9.63, 6.03], [12.6, 3.44, 14.41], [13.8, 6.5, 3.68], [14.84, 9.14, 0.54], [1.86, 10.23, 10.02], [14.99, 8.59, 7.0]]}}, "density": {"method": "The volume that VASP's r²SCAN+rVV10 gave after the learned potential's quench.", "known_error": "It was about 4% under the measured density in 32 chalcogenide glasses and films.", "g_per_cm3": 5.15}, "thermal_conductivity": {"method": "Calculated by the harmonic theory of Allen and Feldman, in r²SCAN+rVV10 without spin, by our plane-wave PAW DFT code. That relaxed the cell's atoms again at its volume, to 0.003 eV/Å, and found its force constants by perturbation theory, at 300 eV and Γ. They were interpolated to 4×4×4 wavevectors, with the long-ranged forces of the Born charges. A mode's diffusivity sums its couplings to the others by the heat flux, and we gave that sum's delta function a Gaussian's standard deviation of 0.31 meV, which is four spacings of the lower half of the modes. The modes have Bose–Einstein statistics, and the structure is frozen at every temperature. Anharmonicity, the long free paths of sound waves, any electrons' heat and a film's interfaces are left out.", "known_error": "It usually reads low, and it failed its check on changes. For about 35 chalcogenide glasses and films at room temperature, it gave a median of about 0.75 of the measured value, and 0.6 to 1.15 for eight in ten. Most bulk selenides read about 0.7, as did Ge₂Sb₂Te₅, the best-measured film, while one laboratory's films and two Te-rich glasses mostly read high. It followed the changes among bulk Ge–Ga–Se glasses, but among like tellurides it did worse than assuming none. Other temperatures are unchecked, and many such glasses soften or crystallise below 600 K.", "at_300_k_w_per_m_k": 0.127, "along_x_y_and_z_at_300_k_w_per_m_k": [0.121, 0.136, 0.122], "by_temperature_w_per_m_k": {"100 K": 0.119, "150 K": 0.123, "200 K": 0.125, "250 K": 0.126, "300 K": 0.127, "400 K": 0.127, "500 K": 0.127, "600 K": 0.128}}, "dielectric_response": {"method": "Perturbation theory in r²SCAN+rVV10 by our DFT code, on one shifted k-point, with the ions' part from the harmonic modes at Γ. One soft mode can dominate that part in a cell.", "known_error": "These weren't checked against measurements, and defect levels in a quenched cell's gap can inflate them. In 99 chalcogenide cells the electronic constant was a median 6% above that of a method in VASP, and the static one 9%. In this cell, the program warned that the k-points may be too few for this response.", "electronic_dielectric_constant": 13.7, "static_dielectric_constant": 27.1, "mean_born_charges_e": {"Sb": 2.78, "Si": 1.9, "Te": -1.36}}, "run_times": ["r²SCAN+rVV10 relaxation, perturbation theory with a field and Allen–Feldman sums in our DFT code (97 atoms): 1,136 s on 16 vCPUs (AMD EPYC)."]}